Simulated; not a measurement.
{"formula": "AuZn3", "space_group": "Pm-3n", "property": "optical response and colour of a metal", "method": {"name": "r²SCAN", "program": "dft", "known_error": "In our tests on 21 metals, its reflectance near 633 nm missed the measured one by 4 percentage points in the median, but by 19 to 28 in copper, TiN and AuAl₂, and in an earlier test by 38 in VN."}, "notes": ["The spectrum is that of independent particles, without local fields or spin–orbit coupling. The free electrons' damping isn't calculated, but taken as 0.1 eV. The transitions between bands are smeared by 0.1 eV, and their lifetimes, which would smooth peaks and dips, are left out.", "A reflectance is a flat surface's at normal incidence, and the colour is that of its mirror reflection in daylight. They and ε are means over polarisations. The film is free-standing and has that mean ε, and the sunlight is AM1.5G. The sphere is far smaller than the wavelength, and a value for a range is a mean over photon energy.", "r²SCAN puts the filled d bands of Au too high, so any transitions from them begin too low, in a true metal by some tenths of an eV.", "The lowest plasmon is taken as the first energy at which ε₁ rises through zero with an ε₂ under 2, or under 5 if that zero is sharp. The strongest peak of energy loss can lie far higher. Over 8 eV ε₁ often grazes zero, so the plasmon can be many eV wide, and another zero could have counted. Its energy hasn't been tested against measurement."], "caution": "The crystal's structure or ground state is in some doubt; see the notes after the results.", "values": {"unscreened_plasma_energy_of_free_electrons_eV": 4.73, "lowest_plasmon_eV": 12.38, "interband_onset_eV": null, "reflectance_percent": {"450 nm": 72, "550 nm": 69, "633 nm": 66, "650 nm": 66}, "permittivity_at_633_nm": {"ε1": -6.6, "ε2": 37}, "interband_ε2": {"0.5 eV": 102, "0.75 eV": 59, "1 eV": 30, "1.25 eV": 26, "1.5 eV": 31, "2 eV": 36, "3 eV": 15, "5 eV": 3.7}, "plasmonic_quality_−ε1/ε2_at_633_nm": 0.18, "colour_CIELAB": {"L*": 86, "a*": -1, "b*": -3, "C*": 3}, "sunlight_absorbed_by_an_opaque_piece_percent": 31, "daylight_through_a_10_nm_film_percent": 11, "absorption_of_a_small_sphere_in_water_um2_per_um3": {"400 to 700 nm": 8.8, "700 to 1350 nm": 4.2}, "mean_interband_ε2_from_800_to_2500_nm": 44}, "structure": {"cell": {"a": 7.851}, "sites": [["Au", "2a", 0, 0, 0], ["Au", "6c", 0.25, 0, 0.5], ["Zn", "24k", 0, 0.1637, 0.3001]], "relaxed_in": "r²SCAN", "starting_structure": "a measured one from the Crystallography Open Database"}, "ground_state": {"method": "r²SCAN", "program": "dft", "energy_above_hull_meV_per_atom": 0, "magnetic_order": "none"}, "notes_on_the_results": {"notes": ["The mean ε₁ first rises through zero at 1.41 eV, but with an ε₂ of 31 that is too damped to count as a plasmon. The lowest zero that is sharp, or has little loss, is the plasmon at 12.38 eV.", "Up to 8 eV, the mean ε₂ of the transitions between bands has a local peak of 41 at 1.8 eV. It is already over 1 at 0.3 eV, the lowest energy that is looked at, so no onset is given. A clear window, in which it stays under 1 just above the plasmon, is looked for only where the plasmon lies under 5 eV.", "The absorption of a small sphere of it in water has no strong, clear peak between 0.5 and 5 eV, but rises to 129 μm² per μm³ by 5 eV. The sphere's plasmon needs ε₁ near −3.5 and a small ε₂.", "The remaining notes are on the crystal's structure and ground state.", "Learned potentials relaxed some other structures of this formula and put them higher, and DFT didn't calculate them, so one may still be lower."]}, "run_times": {"this_property": ["r²SCAN single point with independent-particle optics (32 atoms, 128 k-points, 146 empty bands, k·p interpolation between the k-points): 28 min on 16 vCPUs (AMD EPYC)."]}}